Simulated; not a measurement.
{"formula": "FeCo2InN", "space_group": "P4/mmm", "property": "magnetic ground state among collinear orders", "method": {"name": "r²SCAN", "program": "dft", "known_error": "On metals of V to Ni other than oxides and halides in our tests, it told rightly whether a magnet has a net moment or is an antiferromagnet in 82 of 96, made strong magnets' net moments 14% too large on average, and gave moments to 13 of 22 that have no magnetic order. Its competing phases and elements may have used any of our builds. Put on one zero, their energies agreed within 0.13 meV per atom in nine of ten, but about one magnetic run in fifty ended in another state."}, "notes": ["The moments are spins alone, and a site's is that within a sphere whose radius is about 0.4 of its atom's shortest bond.", "Moments that are too large can reverse the polarisation's sign, as they do in iron.", "In our tests r²SCAN made most magnetic metals' net moments too large, a few by over half. A weak moment can be several times too large, and even a large one may not be real.", "r²SCAN puts the magnetic metals Cr, Fe and Co too low in energy beside many of their compounds, so this crystal's energy above the hull may be too high."], "caution": "Some of these results are doubtful; see the notes after them.", "values": {"magnetic_order": "ferromagnetic", "kind_of_order_is_decided_in_this_method": true, "net_moment_μB_per_formula_unit": 4.36, "magnetisation_T": 0.89, "site_moments_μB": {"Fe": 2.19, "Co": 1.04, "In": -0.07, "N": 0.11}, "spin_polarisation_at_fermi_level_percent": -33, "list_of_orders": [{"order": "parallel spins", "energy_meV_per_magnetic_atom": 0}, {"order": "spins opposed in half of the Co–Fe pairs at 2.72 Å, none of the Co–Co pairs at 2.74 Å, all of the Fe–Fe pairs at 3.81 Å and none of the bridged Co–Co pairs at 3.87 Å", "energy_meV_per_magnetic_atom": 15.3}, {"order": "parallel spins with another filling of the orbitals", "energy_meV_per_magnetic_atom": 29}, {"order": "Co opposed to Fe (spins opposed in all of the Co–Fe pairs at 2.72 Å, none of the Co–Co pairs at 2.74 Å, none of the Fe–Fe pairs at 3.81 Å and none of the bridged Co–Co pairs at 3.87 Å)", "energy_meV_per_magnetic_atom": 41}, {"order": "spins opposed in half of the Co–Fe pairs at 2.72 Å, half of the Co–Co pairs at 2.74 Å, all of the Fe–Fe pairs at 3.81 Å and all of the bridged Co–Co pairs at 3.87 Å", "energy_meV_per_magnetic_atom": 89}]}, "structure": {"cell": {"a": 3.87, "c": 3.811}, "sites": [["Fe", "1a", 0, 0, 0], ["Co", "2e", 0, 0.5, 0.5], ["In", "1c", 0.5, 0.5, 0], ["N", "1b", 0, 0, 0.5]], "relaxed_in": "r²SCAN", "starting_structure": "a calculated one from the Alexandria database"}, "ground_state": {"method": "r²SCAN", "program": "dft", "energy_above_hull_meV_per_atom": 139}, "notes_on_the_results": {"notes": ["By their coarse meshes of k-points, the list's energies can be several meV off.", "The polarisation is averaged over about 0.1 eV, and is negative since it favours the minority spin.", "The pairs that N bridges at over 140° are Fe–N–Fe at 3.81 Å (180°); and Co–N–Co at 3.87 Å (180°).", "This is the lowest state found from 15 collinear starts. The list's distances and energies, per Fe or Co atom, are from rougher runs with fewer k-points, on the structure relaxed from parallel spins. With the two compared states relaxed and with the full k-points, the best other state lies 5.3 meV per Fe or Co atom higher. The list leaves out further states, from +64 up.", "By our own fit to the orders' energies, the couplings compete. So a non-collinear order, which this search leaves out, may be lower.", "The best other state, which lay at +15.3 meV per Fe or Co atom in the rougher runs, has relaxed into a structure that differs from the ground state's by a strain of up to 1.6% and shifts of up to 0.03 Å. A start with parallel spins that is relaxed from there reaches no clearly lower form."]}}